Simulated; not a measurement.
{"formula": "Ca2AlNbO6", "space_group": "P2_1/c", "property": "shifts of the vibrations at Γ with pressure", "method": {"name": "harmonic modes at Γ, from force constants by perturbation theory in r²SCAN, in cells with 2% less and more volume, with the shape and atoms relaxed", "program": "The DFT code, with our own scripts for the modes and their slopes", "known_error": "In our tests on 14 insulators without moments, half of 62 measured slopes, all under 10 cm⁻¹ per GPa, were met within 0.4, and nine in ten within 1.1."}, "notes": ["A Grüneisen parameter is −d ln ν/d ln V, and a slope is that times the frequency over the bulk modulus, both at zero pressure and 0 K.", "In our tests, two codes' Grüneisen parameters differed by up to 0.15 for lines above 170 cm⁻¹, and mostly by up to 0.4 for those from 90 to 150, and none under 90 was compared. For a line near 90 cm⁻¹ that pressure softens fast, they were −5.9 and −4.4.", "Polar modes are taken at their transverse frequencies.", "The cell's angles change too, so the axes' changes needn't add up to the volume's.", "The remaining notes are on the crystal's structure and ground state.", "In a wide-gap oxide of Ti, V, Nb, Ta, Mo or W, the gap in r²SCAN is typically 0 to 15% below the measured edge of absorption, by our tests."], "values": {"highest_mode_slope_cm-1_per_GPa": 5.1, "highest_mode_gruneisen_parameter": 1.16, "least_gruneisen_parameter_of_modes_from_50_cm-1": 0.78, "modes": [{"frequency_cm-1": 125, "symmetry": "Au", "allowed_in": "infrared", "gruneisen_parameter": 1.6, "slope_cm-1_per_GPa": 1.1, "kinetic_energy_and_motion": "Nb 47%, Ca 36%, O 15%"}, {"frequency_cm-1": 130, "symmetry": "Bu", "allowed_in": "infrared", "gruneisen_parameter": 2.0, "slope_cm-1_per_GPa": 1.4, "kinetic_energy_and_motion": "Ca 46%, Nb 46%"}, {"frequency_cm-1": 146, "symmetry": "Ag", "allowed_in": "Raman", "gruneisen_parameter": 2.2, "slope_cm-1_per_GPa": 1.7, "kinetic_energy_and_motion": "O 75%, Ca 25%"}, {"frequency_cm-1": 157, "symmetry": "Au", "allowed_in": "infrared", "gruneisen_parameter": 2.1, "slope_cm-1_per_GPa": 1.7, "kinetic_energy_and_motion": "Ca 83%"}, {"frequency_cm-1": 162, "symmetry": "Ag", "allowed_in": "Raman", "gruneisen_parameter": 2.1, "slope_cm-1_per_GPa": 1.8, "kinetic_energy_and_motion": "Ca 80%, O 20%"}, {"frequency_cm-1": 175, "symmetry": "Bg", "allowed_in": "Raman", "gruneisen_parameter": 1.61, "slope_cm-1_per_GPa": 1.5, "kinetic_energy_and_motion": "O 97%"}, {"frequency_cm-1": 178, "symmetry": "Bu", "allowed_in": "infrared", "gruneisen_parameter": 2.22, "slope_cm-1_per_GPa": 2.1, "kinetic_energy_and_motion": "O 48%, Ca 39%"}, {"frequency_cm-1": 185, "symmetry": "Bg", "allowed_in": "Raman", "gruneisen_parameter": 1.98, "slope_cm-1_per_GPa": 1.9, "kinetic_energy_and_motion": "Ca 79%, O 21%"}, {"frequency_cm-1": 187, "symmetry": "Bg", "allowed_in": "Raman", "gruneisen_parameter": 1.85, "slope_cm-1_per_GPa": 1.8, "kinetic_energy_and_motion": "O 81%, Ca 19%"}, {"frequency_cm-1": 193, "symmetry": "Au", "allowed_in": "infrared", "gruneisen_parameter": 2.17, "slope_cm-1_per_GPa": 2.2, "kinetic_energy_and_motion": "Ca 50%, O 27%"}, {"frequency_cm-1": 204, "symmetry": "Bu", "allowed_in": "infrared", "gruneisen_parameter": 2.63, "slope_cm-1_per_GPa": 2.8, "kinetic_energy_and_motion": "Ca 56%, Nb 19%, O 15%"}, {"frequency_cm-1": 206, "symmetry": "Ag", "allowed_in": "Raman", "gruneisen_parameter": 2.66, "slope_cm-1_per_GPa": 2.9, "kinetic_energy_and_motion": "Ca 95%"}, {"frequency_cm-1": 209, "symmetry": "Au", "allowed_in": "infrared", "gruneisen_parameter": 1.12, "slope_cm-1_per_GPa": 1.2, "kinetic_energy_and_motion": "Nb 76%"}, {"frequency_cm-1": 220, "symmetry": "Au", "allowed_in": "infrared", "gruneisen_parameter": 2.44, "slope_cm-1_per_GPa": 2.9, "kinetic_energy_and_motion": "Ca 58%, O 32%"}, {"frequency_cm-1": 221, "symmetry": "Bg", "allowed_in": "Raman", "gruneisen_parameter": 2.49, "slope_cm-1_per_GPa": 2.9, "kinetic_energy_and_motion": "Ca 97%"}, {"frequency_cm-1": 224, "symmetry": "Bu", "allowed_in": "infrared", "gruneisen_parameter": 2.42, "slope_cm-1_per_GPa": 2.9, "kinetic_energy_and_motion": "Ca 59%, O 28%"}, {"frequency_cm-1": 249, "symmetry": "Ag", "allowed_in": "Raman", "gruneisen_parameter": 2.27, "slope_cm-1_per_GPa": 3.0, "kinetic_energy_and_motion": "Ca 82%, O 18%"}, {"frequency_cm-1": 253, "symmetry": "Bg", "allowed_in": "Raman", "gruneisen_parameter": 1.56, "slope_cm-1_per_GPa": 2.1, "kinetic_energy_and_motion": "Ca 85%"}, {"frequency_cm-1": 284, "symmetry": "Ag", "allowed_in": "Raman", "gruneisen_parameter": 2.05, "slope_cm-1_per_GPa": 3.1, "kinetic_energy_and_motion": "O 89%"}, {"frequency_cm-1": 285, "symmetry": "Bu", "allowed_in": "infrared", "gruneisen_parameter": 1.74, "slope_cm-1_per_GPa": 2.6, "kinetic_energy_and_motion": "O 73%"}, {"frequency_cm-1": 286, "symmetry": "Au", "allowed_in": "infrared", "gruneisen_parameter": 1.17, "slope_cm-1_per_GPa": 1.8, "kinetic_energy_and_motion": "O 70%, Al 15%"}, {"frequency_cm-1": 292, "symmetry": "Au", "allowed_in": "infrared", "gruneisen_parameter": 1.27, "slope_cm-1_per_GPa": 2.0, "kinetic_energy_and_motion": "O 60%, Al 18%"}, {"frequency_cm-1": 297, "symmetry": "Au", "allowed_in": "infrared", "gruneisen_parameter": 1.03, "slope_cm-1_per_GPa": 1.6, "kinetic_energy_and_motion": "O 69%, Nb 22%"}, {"frequency_cm-1": 299, "symmetry": "Bu", "allowed_in": "infrared", "gruneisen_parameter": 1.11, "slope_cm-1_per_GPa": 1.8, "kinetic_energy_and_motion": "O 48%, Nb 40%"}, {"frequency_cm-1": 312, "symmetry": "Bu", "allowed_in": "infrared", "gruneisen_parameter": 1.34, "slope_cm-1_per_GPa": 2.2, "kinetic_energy_and_motion": "O 43%, Nb 39%"}, {"frequency_cm-1": 328, "symmetry": "Au", "allowed_in": "infrared", "gruneisen_parameter": 1.51, "slope_cm-1_per_GPa": 2.6, "kinetic_energy_and_motion": "O 76%, Nb 15%"}, {"frequency_cm-1": 332, "symmetry": "Bu", "allowed_in": "infrared", "gruneisen_parameter": 1.69, "slope_cm-1_per_GPa": 3.0, "kinetic_energy_and_motion": "O 71%"}, {"frequency_cm-1": 341, "symmetry": "Bu", "allowed_in": "infrared", "gruneisen_parameter": 1.39, "slope_cm-1_per_GPa": 2.5, "kinetic_energy_and_motion": "O 85%"}, {"frequency_cm-1": 346, "symmetry": "Au", "allowed_in": "infrared", "gruneisen_parameter": 2.0, "slope_cm-1_per_GPa": 3.7, "kinetic_energy_and_motion": "O 57%, Al 27%"}, {"frequency_cm-1": 348, "symmetry": "Ag", "allowed_in": "Raman", "gruneisen_parameter": 1.09, "slope_cm-1_per_GPa": 2.0, "kinetic_energy_and_motion": "O 99%"}, {"frequency_cm-1": 353, "symmetry": "Ag", "allowed_in": "Raman", "gruneisen_parameter": 0.96, "slope_cm-1_per_GPa": 1.8, "kinetic_energy_and_motion": "O 95%"}, {"frequency_cm-1": 361, "symmetry": "Au", "allowed_in": "infrared", "gruneisen_parameter": 2.1, "slope_cm-1_per_GPa": 4.0, "kinetic_energy_and_motion": "O 65%, Al 24%"}, {"frequency_cm-1": 367, "symmetry": "Bg", "allowed_in": "Raman", "gruneisen_parameter": 1.69, "slope_cm-1_per_GPa": 3.3, "kinetic_energy_and_motion": "O 90%"}, {"frequency_cm-1": 378, "symmetry": "Bg", "allowed_in": "Raman", "gruneisen_parameter": 1.16, "slope_cm-1_per_GPa": 2.3, "kinetic_energy_and_motion": "O 97%"}, {"frequency_cm-1": 393, "symmetry": "Bu", "allowed_in": "infrared", "gruneisen_parameter": 1.77, "slope_cm-1_per_GPa": 3.7, "kinetic_energy_and_motion": "O 85%"}, {"frequency_cm-1": 439, "symmetry": "Au", "allowed_in": "infrared", "gruneisen_parameter": 1.93, "slope_cm-1_per_GPa": 4.5, "kinetic_energy_and_motion": "Al 79%; stretches Al–O"}, {"frequency_cm-1": 441, "symmetry": "Bu", "allowed_in": "infrared", "gruneisen_parameter": 1.87, "slope_cm-1_per_GPa": 4.3, "kinetic_energy_and_motion": "Al 77%; stretches Al–O"}, {"frequency_cm-1": 447, "symmetry": "Bu", "allowed_in": "infrared", "gruneisen_parameter": 1.93, "slope_cm-1_per_GPa": 4.6, "kinetic_energy_and_motion": "Al 76%; stretches Al–O"}, {"frequency_cm-1": 472, "symmetry": "Bg", "allowed_in": "Raman", "gruneisen_parameter": 0.78, "slope_cm-1_per_GPa": 1.9, "kinetic_energy_and_motion": "O 99%"}, {"frequency_cm-1": 477, "symmetry": "Ag", "allowed_in": "Raman", "gruneisen_parameter": 0.9, "slope_cm-1_per_GPa": 2.3, "kinetic_energy_and_motion": "O 100%"}, {"frequency_cm-1": 483, "symmetry": "Ag", "allowed_in": "Raman", "gruneisen_parameter": 0.96, "slope_cm-1_per_GPa": 2.5, "kinetic_energy_and_motion": "O 100%"}, {"frequency_cm-1": 490, "symmetry": "Bu", "allowed_in": "infrared", "gruneisen_parameter": 1.43, "slope_cm-1_per_GPa": 3.7, "kinetic_energy_and_motion": "Al 50%, O 32%; stretches Al–O"}, {"frequency_cm-1": 494, "symmetry": "Au", "allowed_in": "infrared", "gruneisen_parameter": 1.42, "slope_cm-1_per_GPa": 3.7, "kinetic_energy_and_motion": "Al 45%, O 38%; stretches Al–O"}, {"frequency_cm-1": 507, "symmetry": "Bg", "allowed_in": "Raman", "gruneisen_parameter": 1.0, "slope_cm-1_per_GPa": 2.7, "kinetic_energy_and_motion": "O 100%"}, {"frequency_cm-1": 526, "symmetry": "Au", "allowed_in": "infrared", "gruneisen_parameter": 2.08, "slope_cm-1_per_GPa": 5.8, "kinetic_energy_and_motion": "O 61%, Al 35%; stretches Al–O"}, {"frequency_cm-1": 554, "symmetry": "Bg", "allowed_in": "Raman", "gruneisen_parameter": 2.07, "slope_cm-1_per_GPa": 6.1, "kinetic_energy_and_motion": "O 100%; stretches Nb–O and Al–O"}, {"frequency_cm-1": 558, "symmetry": "Ag", "allowed_in": "Raman", "gruneisen_parameter": 2.13, "slope_cm-1_per_GPa": 6.3, "kinetic_energy_and_motion": "O 100%; stretches Nb–O and Al–O"}, {"frequency_cm-1": 564, "symmetry": "Ag", "allowed_in": "Raman", "gruneisen_parameter": 2.01, "slope_cm-1_per_GPa": 6.0, "kinetic_energy_and_motion": "O 100%; stretches Nb–O and Al–O"}, {"frequency_cm-1": 612, "symmetry": "Bu", "allowed_in": "infrared", "gruneisen_parameter": 1.47, "slope_cm-1_per_GPa": 4.8, "kinetic_energy_and_motion": "O 89%; stretches Nb–O"}, {"frequency_cm-1": 618, "symmetry": "Au", "allowed_in": "infrared", "gruneisen_parameter": 1.49, "slope_cm-1_per_GPa": 4.9, "kinetic_energy_and_motion": "O 96%; stretches Nb–O"}, {"frequency_cm-1": 627, "symmetry": "Au", "allowed_in": "infrared", "gruneisen_parameter": 1.5, "slope_cm-1_per_GPa": 5.0, "kinetic_energy_and_motion": "O 91%; stretches Nb–O"}, {"frequency_cm-1": 630, "symmetry": "Bu", "allowed_in": "infrared", "gruneisen_parameter": 1.62, "slope_cm-1_per_GPa": 5.4, "kinetic_energy_and_motion": "O 96%; stretches Nb–O"}, {"frequency_cm-1": 635, "symmetry": "Bu", "allowed_in": "infrared", "gruneisen_parameter": 1.51, "slope_cm-1_per_GPa": 5.1, "kinetic_energy_and_motion": "O 96%; stretches Nb–O"}, {"frequency_cm-1": 648, "symmetry": "Au", "allowed_in": "infrared", "gruneisen_parameter": 1.23, "slope_cm-1_per_GPa": 4.2, "kinetic_energy_and_motion": "O 80%; stretches Nb–O"}, {"frequency_cm-1": 763, "symmetry": "Bg", "allowed_in": "Raman", "gruneisen_parameter": 1.3, "slope_cm-1_per_GPa": 5.2, "kinetic_energy_and_motion": "O 98%; stretches Nb–O and Al–O"}, {"frequency_cm-1": 798, "symmetry": "Bg", "allowed_in": "Raman", "gruneisen_parameter": 1.16, "slope_cm-1_per_GPa": 4.9, "kinetic_energy_and_motion": "O 100%; stretches Nb–O and Al–O"}, {"frequency_cm-1": 831, "symmetry": "Ag", "allowed_in": "Raman", "gruneisen_parameter": 1.16, "slope_cm-1_per_GPa": 5.1, "kinetic_energy_and_motion": "O 100%; stretches Nb–O and Al–O"}], "bulk_modulus_GPa": 189, "percent_change_of_axes_for_1_percent_of_volume": {"a": 0.32, "b": 0.34, "c": 0.34}}, "structure": {"cell": {"a": 5.36, "b": 5.425, "c": 9.297, "beta": 125.07}, "sites": [["Ca", "4e", 0.2413, 0.0369, 0.749], ["Al", "2a", 0, 0, 0], ["Nb", "2d", 0.5, 0, 0.5], ["O", "4e", 0.1698, 0.2171, 0.4625], ["O", "4e", 0.2449, 0.7085, 0.462], ["O", "4e", 0.3172, 0.0164, 0.245]], "relaxed_in": "r²SCAN", "starting_structure": "a calculated one from the Open Quantum Materials Database"}, "ground_state": {"method": "r²SCAN", "program": "dft", "energy_above_hull_meV_per_atom": 0, "magnetic_order": "none"}, "notes_on_the_results": {"notes": ["A separate calculation of its harmonic spectrum, by frozen waves, found no imaginary mode at its own wavevectors."]}, "run_times": {"this_property": ["r²SCAN relaxation in a fixed cell, 7 runs (20 atoms, 200 k-points): from 12 s (1 step) to 23 s (4 steps) on 16 vCPUs (AMD EPYC), summing to 2.1 min.", "r²SCAN DFPT Γ-point phonons with their ground state, 3 runs (20 atoms, 36 k-points): 33 to 44 s each on 16 vCPUs (Intel Xeon), summing to 2.0 min.", "Together these used 66 vCPU-minutes."]}}